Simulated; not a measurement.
{"formula": "MgNi6Si4", "space_group": "P-6m2", "property": "electric field gradients and quadrupole couplings", "method": {"name": "r²SCAN", "program": "our DFT code", "known_error": "In our tests on 74 crystals, 83 quadrupole couplings of various elements lay typically 10% from the measured ones, and within 25% four times in five, though small ones can be far off."}, "notes": ["The gradients are for atoms at rest. Vzz is the tensor's principal value of largest size. A coupling is the size of eQVzz/h, for the isotope's tabulated quadrupole moment Q (Stone, IAEA, INDC(NDS)-0833, 2021). A site's number counts its element's sites in the structure's order."], "caution": "Some of these results are doubtful; see the notes after them.", "values": {"sites": {"Mg": {"Vzz_1e21_V_per_m2": -0.58, "asymmetry": 0.0, "Vzz_axis": "along c", "isotope": "25Mg", "quadrupole_coupling_size_MHz": 2.78, "highest_NQR_line_MHz": 0.835}, "Ni1": {"Vzz_1e21_V_per_m2": -1.45, "asymmetry": 0.12, "isotope": "61Ni", "quadrupole_coupling_size_MHz": 5.66, "highest_NQR_line_MHz": 2.84}, "Ni2": {"Vzz_1e21_V_per_m2": -2.95, "asymmetry": 0.14, "isotope": "61Ni", "quadrupole_coupling_size_MHz": 11.6, "highest_NQR_line_MHz": 5.79}, "Si1": {"Vzz_1e21_V_per_m2": -1.32, "asymmetry": 0.0}, "Si2": {"Vzz_1e21_V_per_m2": 3.33, "asymmetry": 0.98}}}, "structure": {"cell": {"a": 6.597, "c": 3.512}, "sites": [["Mg", "1a", 0, 0, 0], ["Ni", "3j", 0.5349, 0.4651, 0], ["Ni", "3k", 0.202, 0.798, 0.5], ["Si", "1c", "1/3", "2/3", 0], ["Si", "3k", 0.8095, 0.1905, 0.5]], "relaxed_in": "r²SCAN", "starting_structure": "a calculated one from the Alexandria database"}, "ground_state": {"method": "r²SCAN", "program": "our DFT code", "energy_above_hull_meV_per_atom": 24, "magnetic_order": "none"}, "notes_on_the_results": {"notes": ["The gradient at Ni1 and Ni2 is less sure than the known error says. In our repeats of gradients over 0.3 × 10²¹ V/m² that passed our other checks, our DFT code's and VASP's sizes differed by over a quarter at 17 of 48 sites of Ni and 12 of 44 of Ir, against 4% of all others.", "At Ni1, Ni2, Si1 and Si2, a coarser mesh of k-points may change the gradient by up to a quarter, or by 0.04 × 10²¹ V/m² where it is small.", "Where the asymmetry is near 1, Vzz's sign and axis say little."]}, "run_times": {"this_property": ["Our DFT code, r²SCAN single point with electric field gradients, 2 runs (11 atoms): 51 s (896 k-points) and 85 s (1,800 k-points) on 4 vCPUs (AMD EPYC)."]}}